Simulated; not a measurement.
{"material": "amorphous Zr₆₅Nb₁₉Ta₁₆", "family": "amorphous metals", "design": {"base": "Zr", "second": "Nb", "second_percent": 19, "third": "Ta", "third_percent": 16, "fourth": null, "fourth_percent": 0}, "nominal_atomic_percent": {"Nb": 19.0, "Ta": 16.0, "Zr": 65.0}, "method": "One cell of this glass, which learned potentials quenched from the melt and DFT then relaxed. One cell's values scatter about the glass's. So fast a quench leaves more disorder than a real glass has, and the composition may really crystallise or unmix. VASP then calculated the cells in r²SCAN at one k-point, without spin. A cell counts as relaxed if no force is over 0.15 eV/Å. For the moduli, our DFT code relaxed the atoms of this cell further, to a tolerance of 0.01 eV/Å, in r²SCAN at one k-point, at VASP's volume and with spin treated as in VASP. Atoms moved by up to 1.09 Å, so the moduli are of a slightly different structure from the other values'. Our DFT code then relaxed the atoms again under each of six strains, at ±1%. A cell gives no moduli if an atom then moves by over 0.15 Å. One k-point is coarse for a metal, so a finer mesh could move the moduli either way. The moduli are Voigt's averages, an upper bound. Neighbours are counted within the mean of their solid-angle shells, and their means are over the atoms. The mean bond length averages each kind of bond's median. The formation energy is from the elements' crystals and molecules, whose runs had their own cutoff and k-meshes, with no correction.", "check_against_measurements": {"summary": "Against measurements on amorphous metals, this method's mean error, and its root-mean-square error in a change, were: density 3% high and 9% (31 cases); Young's modulus 9% low and 17% (58 cases, and 2 with no value). Over amorphous materials of all sorts, they were 1% high and 2% for 50 bond lengths, and 1% high and 13% for 53 coordination numbers. No formation energy or thermal conductivity was compared. Magnetisations were compared almost only for alloys rich in Fe, Co and Ni. The spins start parallel, so a dilute alloy can keep a moment here and really be no ferromagnet, as Co₄₅Y₅₅ did, with 0.12 T. Moduli for which DFT relaxed the atoms under strain, as here, weren't compared with measurements. In those that were, a learned potential proposed how the atoms shift, which relaxes them less fully, and so gives stiffer values. So this record's method is probably further below measured moduli, on average, than that comparison shows.", "properties": {"density": {"bar": "missed, with an error in a change of 9%, against a bar of 5.5% and 80% for predicting no change", "least_change_taken_as_resolved": "10%"}, "Young's modulus": {"bar": "unchecked", "least_change_taken_as_resolved": "22%"}}}, "atoms_in_the_cell": {"Nb": 20, "Ta": 16, "Zr": 67}, "density_g_per_cm3": 8.109, "youngs_modulus_gpa": 65.415, "mean_coordination": 12.408, "mean_bond_length_angstrom": 3.135, "formation_energy_ev_per_atom": 0.17, "bulk_modulus_gpa": 106.983, "shear_modulus_gpa": 23.395, "failures": [], "structure_from_the_learned_potential": {"cubic_cell_side_angstrom": 13.064, "positions_angstrom": {"Nb": [[10.43, 2.498, 7.437], [9.809, 2.376, 12.072], [10.369, 9.047, 4.702], [3.616, 4.383, 10.652], [2.97, 11.973, 3.752], [10.898, 6.193, 5.169], [9.046, 1.506, 9.431], [10.923, 10.062, 9.678], [0.839, 12.382, 6.703], [2.175, 9.253, 3.099], [8.271, 7.391, 5.919], [5.311, 8.589, 11.513], [0.789, 10.735, 8.79], [0.841, 4.981, 4.871], [2.847, 7.096, 10.769], [5.027, 6.061, 12.466], [4.655, 9.544, 3.918], [11.845, 5.688, 2.625], [1.374, 0.377, 9.59], [1.983, 3.022, 9.074]], "Ta": [[3.603, 11.757, 8.736], [8.427, 11.735, 9.526], [1.011, 0.161, 1.912], [9.024, 7.112, 3.075], [2.857, 3.578, 6.017], [11.85, 10.56, 6.604], [11.613, 0.996, 3.049], [7.01, 5.58, 1.535], [2.819, 8.258, 0.218], [11.289, 9.531, 12.525], [5.724, 0.492, 0.822], [4.223, 7.107, 2.069], [1.485, 6.557, 2.628], [9.412, 9.515, 1.699], [11.417, 0.309, 5.707], [4.654, 3.28, 8.127]], "Zr": [[11.921, 4.36, 12.711], [3.766, 4.493, 3.259], [5.686, 11.596, 11.414], [4.366, 10.741, 1.212], [3.135, 7.007, 5.092], [1.03, 10.465, 0.768], [6.119, 0.418, 8.537], [6.537, 2.847, 2.673], [2.929, 13.063, 12.8], [1.553, 2.503, 12.062], [6.676, 3.758, 10.063], [9.848, 3.757, 2.018], [9.679, 11.784, 3.909], [8.321, 4.65, 4.6], [11.989, 8.605, 2.37], [12.406, 5.027, 7.594], [12.061, 1.425, 0.223], [1.238, 1.371, 4.522], [6.143, 10.16, 8.868], [0.486, 5.326, 10.38], [8.934, 1.681, 4.431], [8.844, 0.914, 1.438], [5.411, 6.515, 9.27], [11.322, 11.753, 1.303], [5.578, 8.443, 6.512], [10.023, 12.426, 11.644], [13.027, 12.055, 11.529], [13.013, 11.293, 3.969], [2.656, 5.73, 7.955], [4.551, 3.141, 0.177], [6.132, 6.752, 3.977], [6.769, 8.366, 1.092], [0.567, 7.832, 8.174], [0.477, 8.904, 10.949], [2.895, 10.538, 11.228], [8.172, 7.898, 8.946], [5.337, 2.011, 5.387], [6.339, 12.692, 3.457], [7.46, 9.734, 4.034], [10.916, 7.264, 10.579], [7.249, 0.936, 11.55], [12.098, 2.279, 10.19], [2.402, 10.094, 6.029], [8.488, 13.013, 6.691], [0.165, 7.968, 5.117], [0.719, 3.347, 2.228], [5.283, 11.564, 6.112], [7.594, 3.667, 12.876], [7.67, 6.47, 11.511], [3.209, 0.819, 7.072], [13.003, 7.115, 0.036], [9.846, 6.741, 0.421], [4.162, 1.353, 10.467], [8.495, 9.449, 11.608], [3.688, 1.472, 2.648], [9.911, 4.455, 10.153], [7.59, 11.406, 0.806], [2.282, 5.268, 0.169], [5.719, 5.225, 6.404], [0.224, 2.15, 7.206], [10.794, 7.898, 7.508], [11.32, 12.756, 8.62], [11.506, 3.365, 4.827], [9.064, 5.277, 7.543], [3.381, 8.839, 8.64], [8.785, 10.18, 6.987], [7.544, 2.815, 7.185]]}}, "structure_relaxed_by_dft": {"cubic_cell_side_angstrom": 13.055, "positions_angstrom": {"Nb": [[10.337, 2.472, 7.337], [9.745, 2.407, 12.077], [10.42, 9.187, 4.706], [3.655, 4.393, 10.675], [2.994, 11.986, 3.643], [10.945, 6.311, 5.221], [9.006, 1.436, 9.408], [11.019, 10.013, 9.714], [0.755, 12.354, 6.659], [2.233, 9.28, 3.142], [8.176, 7.379, 5.939], [5.293, 8.559, 11.576], [0.858, 10.819, 8.844], [0.928, 5.026, 4.883], [2.929, 7.088, 10.758], [5.111, 5.979, 12.457], [4.7, 9.671, 3.906], [11.882, 5.595, 2.698], [1.287, 0.443, 9.591], [1.933, 3.033, 9.097]], "Ta": [[3.584, 11.706, 8.679], [8.478, 11.712, 9.464], [0.942, 0.128, 1.887], [9.06, 7.235, 3.131], [2.778, 3.521, 6.044], [11.816, 10.557, 6.684], [11.619, 1.091, 3.055], [7.028, 5.617, 1.576], [2.716, 8.159, 0.197], [11.334, 9.5, 12.455], [5.647, 0.447, 0.772], [4.248, 7.164, 2.035], [1.575, 6.559, 2.691], [9.508, 9.517, 1.575], [11.344, 0.26, 5.666], [4.568, 3.374, 8.093]], "Zr": [[11.882, 4.363, 12.684], [3.852, 4.535, 3.348], [5.654, 11.556, 11.47], [4.351, 10.689, 1.153], [3.172, 7.078, 5.157], [1.05, 10.409, 0.817], [6.059, 0.431, 8.525], [6.493, 2.81, 2.649], [2.878, 12.999, 12.838], [1.576, 2.511, 12.068], [6.552, 3.63, 10.226], [9.952, 3.63, 2.03], [9.577, 11.857, 3.838], [8.371, 4.69, 4.496], [12.06, 8.463, 2.349], [12.453, 5.01, 7.553], [12.052, 1.45, 0.191], [1.295, 1.295, 4.52], [6.106, 10.179, 8.937], [0.512, 5.323, 10.347], [8.847, 1.761, 4.501], [8.881, 0.839, 1.436], [5.472, 6.4, 9.159], [11.354, 11.771, 1.262], [5.538, 8.544, 6.512], [10.077, 12.364, 11.602], [0.0, 12.01, 11.589], [12.973, 11.246, 3.918], [2.716, 5.783, 7.977], [4.548, 3.109, 0.139], [6.117, 6.879, 3.954], [6.805, 8.391, 1.109], [0.549, 7.853, 8.083], [0.509, 8.844, 10.886], [2.915, 10.465, 11.248], [8.164, 7.853, 8.947], [5.326, 1.973, 5.355], [6.332, 12.731, 3.412], [7.482, 9.747, 4.034], [10.902, 7.125, 10.558], [7.262, 0.846, 11.535], [12.039, 2.355, 10.129], [2.437, 10.192, 6.033], [8.474, 13.021, 6.665], [0.184, 8.08, 5.077], [0.747, 3.331, 2.27], [5.386, 11.643, 6.088], [7.618, 3.66, 12.969], [7.671, 6.503, 11.542], [3.142, 0.83, 7.149], [12.91, 6.981, 13.031], [9.803, 6.6, 0.5], [4.116, 1.336, 10.477], [8.473, 9.482, 11.518], [3.666, 1.542, 2.615], [9.659, 4.389, 10.152], [7.519, 11.378, 0.779], [2.324, 5.248, 0.261], [5.714, 5.13, 6.199], [0.157, 2.089, 7.181], [10.756, 7.888, 7.567], [11.291, 12.781, 8.596], [11.568, 3.428, 4.86], [9.174, 5.262, 7.435], [3.357, 8.806, 8.623], [8.695, 10.167, 7.007], [7.426, 2.892, 7.32]]}}, "run_times": ["tight r²SCAN relaxation in our DFT code, 5 runs (97 to 103 atoms): 36 to 226 s each on 16 vCPUs (AMD EPYC).", "r²SCAN relaxations in our DFT code at a strain of each sign, 26 runs (97 to 103 atoms): 62 to 162 s each on 16 vCPUs (AMD EPYC, Intel Xeon)."]}